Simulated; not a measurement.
{"formula": "ScTe", "space_group": "P4/nmm", "property": "electric field gradients and quadrupole couplings", "method": {"name": "r²SCAN+rVV10", "program": "dft", "known_error": "In our tests on 74 crystals, 83 quadrupole couplings of various elements lay typically 10% from the measured ones, and within 25% four times in five, though small ones can be far off."}, "notes": ["The gradients are for atoms at rest. Vzz is the tensor's principal value of largest size. A coupling is the size of eQVzz/h, for the isotope's tabulated quadrupole moment Q (Stone, IAEA, INDC(NDS)-0833, 2021).", "Spin–orbit coupling is left out, which can move the gradients at and beside Te. In our tests it moved some heavy elements' by next to nothing, and Bi's in Bi₂Se₃ by over half."], "caution": "Some of these results are doubtful; see the notes after them.", "structure": {"origin_choice": 2, "cell": {"a": 4.019, "c": 6.209}, "sites": [["Sc", "2c", 0.25, 0.25, 0.18], ["Te", "2c", 0.25, 0.25, 0.7119]], "relaxed_in": "r²SCAN+rVV10", "starting_structure": "a calculated one from the Alexandria database"}, "values": {"sites": {"Sc": {"Vzz_1e21_V_per_m2": 1.19, "asymmetry": 0.0, "Vzz_axis": "along c (towards a neighbouring Te)", "isotope": "45Sc", "quadrupole_coupling_size_MHz": 6.31, "highest_NQR_line_MHz": 1.35}, "Te": {"Vzz_1e21_V_per_m2": 5.49, "asymmetry": 0.0}}}, "ground_state": {"method": "r²SCAN+rVV10", "program": "dft", "energy_above_hull_meV_per_atom": 59, "magnetic_order": "none"}, "notes_on_the_results": {"notes": ["At Te, a coarser mesh of k-points may change the gradient by up to a quarter, or by 0.04 × 10²¹ V/m² where it is small.", "The remaining notes are on the crystal's structure and ground state.", "The crystal lies 59 meV per atom above another structure of this formula, one from the Materials Project in space group P6_3/mmc."]}, "run_times": {"this_property": ["r²SCAN+rVV10 single point with electric field gradients, 2 runs (4 atoms): 8 s (4,046 k-points) and 15 s (10,192 k-points) on 16 vCPUs (AMD EPYC)."]}}